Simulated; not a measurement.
{"formula": "InCrF4", "space_group": "C2/m", "property": "lattice thermal conductivity", "of": {"temperature_K": 300}, "method": {"name": "the phonons' Boltzmann equation with three-phonon, four-phonon and isotope scattering but none by spins, and wave-like tunnelling between branches, on forces from r²SCAN+U+rVV10", "program": "The DFT code, phono3py 4.13 and FourPhonon 1.3, with our own scripts for the force constants", "known_error": "In our test of r²SCAN+rVV10 near 300 K on 14 crystals of layers or chains, and none of molecules, it was typically a factor of 1.4 from the measured value, and mostly too high. None of those was a metal or a magnet, or held hydrogen."}, "notes": ["The crystal is taken as perfectly ordered, and any mixing of its elements on one kind of site, as in a solid solution, would usually lower the conductivity, and greatly if their masses differ widely.", "The conductivity is a mean over directions, for the perfect lattice as it is at 0 K, whether or not that survives to this temperature.", "The force constants were fitted to the forces in 118 randomly displaced supercells, with Born charges found by perturbation theory with PBEsol+U, on the crystal as relaxed in that, with a U of 2.8 eV on Cr.", "Across weak bonds the value is the least sure: in three layered crystals, other random supercells moved it by 11 to 24%, and the ratio of the best direction to the worst by up to 37%.", "The forces are those of the ferromagnetic state that was calculated, at 0 K. Heat that the spins carry is left out, and so is their scattering of phonons. That scattering would lower the lattice's part, above all where the spins are disordered. In our test at 300 K, MnF₂, MnO and MnTe, and NiO and Fe₂O₃ with a U, came out at 0.7 to 1.4 times their measured conductivities, but Cr₂O₃ at 3.4 times.", "The strongest bonds set the cubic forces' share, which says little of a loosely held atom.", "The carriers' medians are weighted by the heat that each mode carries, and that of the free path needn't be the product of the other two. These medians follow whichever modes still carry the heat, so more scattering can raise them.", "The carriers' speed along a direction is only its part that way, and the figures that name no direction are of the mean.", "Branches are counted from the lowest at each wavevector.", "The phonons' mesh has 990 wavevectors, and a listed mode's share of the heat is that of all its equivalent wavevectors together. The modes nearest Γ also stand for the longer waves that the mesh misses, so their shares, and those of the lowest frequencies, depend on the mesh. The four-phonon rates are sampled at random, so the lifetime and share of a mode that is scattered mostly that way can be far off.", "Tunnelling between branches is in the conductivity, and is left out of the shares of the heat and of the medians.", "An element's sites are numbered in the order in which the structure lists them.", "The heat capacity and the diffusivity too are the vibrations' alone.", "Wavevectors q are in the reciprocal axes of the conventional cell.", "The remaining notes are on the crystal's structure and ground state.", "In our tests on five chlorides and bromides, the gap in r²SCAN with a U was up to 1.5 eV too narrow. We have tested no fluoride, whose gap may be several eV too narrow.", "r²SCAN+U+rVV10 can choose the wrong magnetic order, or give one to a crystal that really has none."], "caution": "Some of these results are doubtful; see the notes after them.", "structure": {"cell": {"a": 12.94, "b": 5.898, "c": 5.102, "beta": 99.91}, "sites": [["In", "4i", 0.2332, 0, 0.7016], ["Cr", "4g", 0, 0.2503, 0], ["F", "4i", 0.021, 0, 0.2473], ["F", "4i", 0.4753, 0, 0.7527], ["F", "8j", 0.1446, 0.2507, 0.9801]], "relaxed_in": "r²SCAN+U+rVV10 (U = 1 eV on Cr)", "starting_structure": "a calculated one from the Alexandria database"}, "values": {"conductivity_W_per_m_K": 1.9, "conductivity_by_axis_W_per_m_K": {"a": 1.8, "b": 3.5, "c": 0.61}, "principal_conductivities_W_per_m_K": [0.53, 1.8, 3.5], "isotopically_pure_conductivity_W_per_m_K": 2.0, "conductivity_in_100_nm_grains_W_per_m_K": 1.8, "conductivity_by_axis_within_one_100_nm_grain_W_per_m_K": {"a": 1.5, "b": 3.4, "c": 0.54}, "frequency_below_which_heat_is_carried_in_100_nm_grains_cm-1": {"50%": 97, "90%": 482}, "percent_of_heat_by_the_lowest_three_branches_in_100_nm_grains": 35, "lattice_thermal_diffusivity_mm2_per_s": 0.89, "isochoric_heat_capacity_MJ_per_m3_K": 2.18, "heat_carriers": {"median_free_path_nm": 4.0, "median_speed_km_per_s": 2.8, "median_lifetime_ps": 1.1, "percent_of_heat_capacity_that_carries_half_the_heat": 4.5}, "heat_carriers_along_the_best_direction": {"median_speed_km_per_s": 3.2, "median_lifetime_ps": 0.93, "percent_of_heat_capacity_that_carries_half_the_heat": 3.7}, "heat_carriers_along_the_worst_direction": {"median_speed_km_per_s": 0.95, "median_lifetime_ps": 4.2, "percent_of_heat_capacity_that_carries_half_the_heat": 0.66}, "frequency_below_which_heat_is_carried_cm-1": {"50%": 91, "90%": 478}, "percent_of_heat_by_frequency_cm-1": {"0 to 100": 55, "100 to 200": 10, "200 to 300": 7, "300 to 400": 11, "400 to 500": 10, "500 to 600": 7}, "percent_of_heat_by_branch": {"1": 9, "2": 17, "3": 14, "4": 5, "5": 3, "6": 1, "7 to 36": 50}, "modes_that_carry_the_most_heat": [{"branch": 3, "at": "q = (1/5, 0, 0)", "equivalent_wavevectors": 2, "frequency_cm-1": 24, "speed_km_per_s": 4.4, "lifetime_ps": 24, "percent_of_heat": 2.0}, {"branch": 2, "at": "q = (1/5, 1/9, 0)", "equivalent_wavevectors": 4, "frequency_cm-1": 23, "speed_km_per_s": 3.7, "lifetime_ps": 11, "percent_of_heat": 1.3}, {"branch": 3, "at": "q = (1/5, 0, −1/11)", "equivalent_wavevectors": 2, "frequency_cm-1": 24, "speed_km_per_s": 3.9, "lifetime_ps": 18, "percent_of_heat": 1.3}, {"branch": 2, "at": "q = (0, 0, 1/11)", "equivalent_wavevectors": 2, "frequency_cm-1": 8, "speed_km_per_s": 1.9, "lifetime_ps": 58, "percent_of_heat": 1.1}, {"branch": 3, "at": "q = (0, 1/9, 0)", "equivalent_wavevectors": 2, "frequency_cm-1": 30, "speed_km_per_s": 3.6, "lifetime_ps": 14, "percent_of_heat": 1.0}, {"branch": 2, "at": "q = (1/5, 1/9, −1/11)", "equivalent_wavevectors": 4, "frequency_cm-1": 23, "speed_km_per_s": 3.2, "lifetime_ps": 11, "percent_of_heat": 0.9}, {"branch": 3, "at": "q = (1/5, 0, 1/11)", "equivalent_wavevectors": 2, "frequency_cm-1": 27, "speed_km_per_s": 4.1, "lifetime_ps": 13, "percent_of_heat": 0.8}, {"branch": 3, "at": "q = (1/5, 1/9, 0)", "equivalent_wavevectors": 4, "frequency_cm-1": 30, "speed_km_per_s": 3.2, "lifetime_ps": 8.2, "percent_of_heat": 0.7}], "heat_capacity_weighted_anharmonic_linewidth_percent_of_frequency": 5.9, "cubic_forces_at_classical_thermal_displacements_percent_of_harmonic": 19, "four_phonon_percent_of_heat_carrying_phonons_scattering": 25, "tunnelling_percent_of_conductivity": 16}, "ground_state": {"method": "r²SCAN+U+rVV10", "program": "dft", "energy_above_hull_meV_per_atom": 49, "magnetic_order": "ferromagnetic", "kind_of_order_is_decided_in_this_method": false}, "notes_on_the_results": {"notes": ["The direction of the lowest principal value lies 5° from the normal to a and b.", "The conductivity would be 34% higher without four-phonon scattering, and 2% lower in the relaxation-time approximation.", "Our own correction for the longest sound waves, which phono3py's mesh samples poorly, gives 5% of the conductivity.", "The grains' walls are taken to scatter every phonon. The conductivity in grains includes 0.31 W/(m K) of tunnelling, which was calculated again with the walls' scattering added to the modes' widths. The values by axis within one grain include tunnelling.", "Tunnelling isn't calculated again for the mean values without four-phonon scattering and with one isotope of each element, but is held at 0.31 W/(m K).", "By the fitted force constants, the lowest optical mode at Γ is 52 cm⁻¹, moving the atoms mostly along b, with 52% of its kinetic energy on In, 27% on F (11% on F3) and 21% on Cr; and the lowest mode of the waves that double the cell, at q = (0, 0, 1/2), is 11 cm⁻¹, moving the atoms mostly along b, with 48% of its kinetic energy on F (22% on F3 and 13% on F1), 35% on Cr and 17% on In. Under 40 cm⁻¹ the fit can be off by tens of cm⁻¹, and can hide a weak instability. A mode can be low because its atoms are heavy, so these shares needn't show which atom is held most loosely.", "At 300 K its phonons are strongly damped. Heat then also shifts their frequencies, which is left out, and can change the value by a third or more.", "In its harmonic spectrum, by frozen waves, a mode at Γ or on the zone's boundary is too soft, beside the calculation's noise, to be sure of its frequency or that it's real.", "The remaining notes are on the crystal's structure and ground state.", "The crystal's relaxation moved far from the starting structure.", "The crystal's relaxation began in space group P-1 with 12 atoms in the primitive cell, and ended within 0.03 Å of the higher symmetry of space group C2/m.", "Another structure of this formula, one from Alexandria in space group C2/c, lies 47 meV per atom below the crystal.", "The magnetic order is undecided, since the lowest states are too close to rank with confidence.", "The gap depends on the order: in r²SCAN+U+rVV10 and on the same k-points, another state, with opposed spins and no net moment, has a gap that is 0.18 eV wider."]}, "run_times": {"this_property": ["Drawing of randomly displaced supercells: 2 s on 4 vCPUs (AMD EPYC).", "r²SCAN+U+rVV10 single point, 122 runs (spin-polarised): from 9 s (48 atoms, 6 k-points) to 84 s (60 atoms, 6 k-points) on 16 vCPUs, summing to 62 min.", "PBEsol+U single point (12 atoms, 48 k-points, spin-polarised): 23 s on 4 vCPUs (Intel Xeon).", "PBEsol+U relaxation, 2 runs (12 atoms, spin-polarised): 19 s (200 k-points, 2 steps) and 31 s (96 k-points, 9 steps) on 16 vCPUs (Intel Xeon).", "PBEsol+U single point with band energies, 2 runs (12 atoms, 200 k-points, spin-polarised): 16 s (bands at 22 k-points) and 21 s (bands at 190 k-points) on 16 vCPUs (Intel Xeon).", "PBEsol+U DFPT permittivity and Born charges with their ground state (12 atoms, 120 k-points, further k-points of its own for the field's response, spin-polarised): 84 s on 16 vCPUs (Intel Xeon).", "phono3py and FourPhonon, phonon Boltzmann transport with three-phonon scattering and randomly sampled four-phonon processes, after a fit of force constants to given forces (12 atoms, 990 three-phonon q-points): 8.8 min on 16 vCPUs (AMD EPYC).", "Together these used 20 vCPU-hours."]}}